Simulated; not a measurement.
{"formula": "RuO2", "space_group": "Pa-3", "property": "the elastic constants, and the bulk, shear and Young's moduli, in HSE06", "method": {"name": "small strains in HSE06, starting from the crystal as relaxed in HSE06", "program": "dft", "run_in": "HSE06", "in_general": "The crystal is relaxed in HSE06, with D3 dispersion if its ground state is in HSE06+D3 or has layers, chains or molecules, and strained slightly along each independent direction, in its magnetic order. Each cell's atoms are relaxed on a coarse k-mesh, and r²SCAN's change of stress on a fine one corrects for that, except in magnetic, correlated or nearly gapless insulators. The moduli are Hill's means at 0 K. The DFT code relaxes the crystal and each strained cell's atoms, and gives the stresses. Our own scripts combine them and fit the constants."}, "caution": "Some of these results are doubtful; see the notes after them.", "structure": {"cell": {"a": 4.847}, "sites": [["Ru", "4a", 0, 0, 0], ["O", "8c", 0.3487, 0.3487, 0.3487]], "relaxed_in": "HSE06", "starting_structure": "a calculated one from the Materials Project"}, "values": {"bulk_modulus_in_HSE06_in_GPa": null, "shear_modulus_in_HSE06_in_GPa": null, "Young's_modulus_in_HSE06_in_GPa": null}, "notes_on_the_results": {"notes": ["There are no reliable elastic constants in HSE06. A strained cell lies 0.8 meV per atom higher than it would if its stress were linear in the strain, so the stresses give no reliable elastic constants. That can happen where a strain lets an open shell's orbitals or spins settle into another state, or where the crystal is near an instability.", "A linear fit to the stresses all the same gives, in GPa, C₁₁ = 473, C₁₂ = 213, C₄₄ = 190 (atoms relaxed under strains of about 1%, averaged over magnetic domains). Hill's mean of those gives a bulk modulus of 299 GPa and a shear modulus of 163 GPa. These numbers may be far off, and don't count as results."]}, "run_times": {"this_calculation": ["HSE06 relaxation in a fixed cell for the elastic constants, 7 runs (12 atoms, 5×5×5 k-mesh, spin-polarised): from 7.2 min (4 steps) to 22 min (6 steps) on 16 vCPUs, summing to 97 min."]}}